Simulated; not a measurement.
{"step": "CH3NH* → CH2NH* + H*", "face": "NbSi₂(10-12)", "about": "Part of a network of reactions for the thermal atomic layer deposition of NbSi2 on itself. The slab was cut from the crystal at rev-vdW-DF2's lattice (a = 4.810, c = 6.607 Å), and is 7.6 Å thick, with its lowest 52% of atoms held and Si outermost. In rev-vdW-DF2 it had the lowest surface energy, by only 1 to 3%, of 24 endings of 6 low-index faces that aren't polar, each in its smallest cell, at chemical potentials midway between those of the film's equilibria with its two neighbouring solids. In rev-vdW-DF2's tests of this slab with Cl, CO and an adatom, a finer k-mesh than the energies' moved an energy of adsorption by up to 0.006 eV (0.5%), a wider cell (where the site was the same) by 0.01 eV (1.0%), and more held layers by 0.03 eV (2.5%), where the percentages are of those energies' mean size.", "method": "Plane-wave PAW DFT in our DFT code. rev-vdW-DF2 made the structures and vibrations, from starts that learned potentials proposed, and r²SCAN+rVV10, optB88-vdW and RPBE are single points on those structures. optB88-vdW is close kin to rev-vdW-DF2, so their agreement shows little, and RPBE has no dispersion, so it binds large fragments too weakly. A star marks what is adsorbed. Each fragment is alone in its cell on a clean face, where a film that grows is crowded and rough. Energies are electronic, with no zero-point energy unless they say so. The slab is Nb27Si60, with its lowest 45 atoms held, in a cell of 1.53 nm² by 25 Å, with a dipole correction. Its k-mesh is 2×2 shifted for structures and 3×3 shifted for energies, which are extrapolated from a Gaussian smearing of 0.2 eV. Each energy had a search for lower electronic states. rev-vdW-DF2's also tested for a magnet, and the other methods have spin only where it found one. Wavenumbers are with the slab held still, so by the reduced mass the stretch of a bond to one of its atoms is too low, by up to about half where that atom is much the lighter. Reactants and products are each at their lowest found, and apart, from runs that aren't among those timed here. Atoms count as bonded within 1.22 times the sum of their covalent radii plus 0.1 Å, and hollows of different stacking aren't told apart.", "search": "The learned potential PET-MAD began 18 scans and 40 guesses with the bonds half made, and refined the lowest, which it also tried at 24 other places. Another learned potential climbed from 32 copies of the lowest tops. DFT tried 3 of the lowest paths, and a lower one may exist. Moves between sites and conformers are taken to be faster than the step. One calculator jumped between all these structures, which is the likely cause of any warning on its trajectory's energy.", "known_errors": ["Against 15 barriers of small molecules on Ru, Rh, Ir and NiAl, derived from measurements (three are those of functionals that match molecular beams, one of them RPBE), the mean absolute error was 0.41 eV (46% of the mean size) in rev-vdW-DF2, 0.50 (55%) in r²SCAN+rVV10, 0.35 (39%) in optB88-vdW and 0.16 (18%) in RPBE. On average rev-vdW-DF2 put the 7 from the gas 0.56 eV (77%) too low, the 5 splittings on the surface 0.29 eV (31%) too low and the 3 recombinations 0.28 eV (22%) too high. In rev-vdW-DF2, 29 differences between them of over 0.2 eV (0.87 on average) were 58% off, and 86% had the right sign. So rev-vdW-DF2 missed our pass mark (0.2 eV and 25%, with differences under 50% off and 85% right in sign). RPBE met it. Trends between faces are barely tested. No measured case had a halogen, a precursor or a large ligand, or was on Mo or a silicide.", "A random 162 steps were searched again on PET-MAD alone, about three times as hard and from another seed. In rev-vdW-DF2 its top was over 0.1 eV lower (about 14% of a typical barrier) in 24, and that much higher in 11. Only 10 of the lower ones were converged saddles that lead to the products, and those were at most 0.5 eV lower.", "As a test of the program alone, VASP made r²SCAN+rVV10 single points on the same structures for 1099 steps of smaller fragments without spin. Its barriers differed from our DFT code's by a mean 0.004 eV (0.6% of their mean size), and by at most 0.03."], "outcome": "The top is a saddle that was converged on DFT's forces, with a negative curvature along its mode. DFT relaxations from its two sides gave the structures before and after it. Those could stop at 0.05 eV/Å, so either may be a shelf and no true minimum.", "top_above_the_reactants_eV": {"rev-vdW-DF2": 1.36, "r²SCAN+rVV10": 1.31, "optB88-vdW": 1.45, "RPBE": 1.47, "range": "0.16 eV, 11% of their mean size (0.14 eV without RPBE)"}, "reaction_energy_eV": {"rev-vdW-DF2": 0.46, "r²SCAN+rVV10": 0.46, "optB88-vdW": 0.51, "RPBE": 0.64, "range": "0.18 eV, 35% of their mean size (0.05 eV without RPBE)", "signs": "agree"}, "rates": {"about": "By transition-state theory, at kT/h over the highest in free energy of the top and the two sides, with no tunnelling, diffusion or count of equivalent paths. Where two fragments meet, a constant is per site, and is to be multiplied by both coverages. The adsorbate's atoms vibrate harmonically on a rigid slab, with imaginary modes and those under 50 cm⁻¹ raised to that, which understates the entropy of what is loosely bound.", "°C": [200, 300, 400], "forward": {"rev-vdW-DF2_zero_point_change_to_the_top_eV": -0.18, "rev-vdW-DF2_prefactor_over_the_top_at_300_°C_per_s": "2.7e+12", "log10_rate_constant_per_s": {"rev-vdW-DF2": [-0.2, 2.1, 3.7], "r²SCAN+rVV10": [0.4, 2.6, 4.1], "optB88-vdW": [-1.1, 1.3, 3.0], "RPBE": [-1.4, 1.1, 2.8], "range": [1.8, 1.5, 1.3], "range_without_RPBE": [1.5, 1.3, 1.1]}}, "backward": {"rev-vdW-DF2_zero_point_change_to_the_top_eV": -0.04, "rev-vdW-DF2_prefactor_over_the_top_at_300_°C_per_s": "1.3e+13", "log10_rate_constant_per_s": {"rev-vdW-DF2": [3.9, 5.6, 6.8], "r²SCAN+rVV10": [4.5, 6.1, 7.2], "optB88-vdW": [3.5, 5.2, 6.4], "RPBE": [4.7, 6.2, 7.3], "range": [1.2, 1.0, 0.9], "range_without_RPBE": [1.0, 0.9, 0.8]}}}, "in_rev-vdW-DF2": {"apart": {"CH3NH*": "N to 1 Nb and 1 Si", "CH2NH*": "C to 1 Si; N to 1 Nb and 1 Si", "H*": "H to 1 Nb and 1 Si"}, "along_the_path": {"before": {"eV_against_the_top_on_the_structures_mesh": -1.15, "parting_C1–H2_Å": 1.1, "bonded": "N to 1 Nb and 1 Si"}, "top": {"eV_against_the_top_on_the_structures_mesh": 0.0, "parting_C1–H2_Å": 1.63, "bonded": "C to 1 Nb; H to 1 Nb and 1 Si; N to 1 Nb and 1 Si"}, "after": {"eV_against_the_top_on_the_structures_mesh": -0.14, "parting_C1–H2_Å": 2.22, "bonded": "C to 1 Nb; H to 1 Nb and 1 Si; N to 1 Nb and 1 Si"}}, "at_the_top": {"bonds_to_the_slab_Å": {"C1–Nb(s)": [2.43], "H2–Si(s)": [1.8], "H2–Nb(s)": [1.93], "N5–Si(s)": [1.82], "N5–Nb(s)": [2.32]}, "own_bonds_Å": {"C1–H3": 1.09, "C1–H4": 1.1, "C1–N5": 1.41, "N5–H6": 1.03}, "bader_charge_e": -0.96, "bader_charges_e": {"C1": 0.22, "H2": -0.26, "H3": 0.07, "H4": 0.06, "N5": -1.45, "H6": 0.4}, "work_function_eV": {"clean": 4.98, "with_it": 4.47}, "d_band_centre_of_the_bonded_atoms_when_clean_eV": 0.64, "largest_move_of_a_slab_atom_Å": 0.61, "wavenumbers_cm-1": "851i 170 229 298 409 486 572 661 850 1028 1067 1164 1279 1426 1462 2979 3089 3290", "structure_Å": "C1 0.00 0.00 1.73; H2 -1.37 0.19 0.86; H3 0.18 0.86 2.38; H4 -0.58 -0.80 2.20; N5 1.12 -0.44 1.00; H6 1.99 0.09 1.13; Nb(s) -0.19 0.54 -0.64; Si(s) -2.62 -0.67 -0.11; Si(s) 1.13 -1.78 -0.23"}}, "run_times": ["a search for a fragment's poses with the learned potential PET-MAD (93 atoms): 142 s on 16 vCPUs (AMD EPYC).", "a search for a step's saddles with the learned potential PET-MAD (93 atoms): 888 s on 16 vCPUs (AMD EPYC).", "rev-vdW-DF2 search for a saddle and its ends in our DFT code, with the learned potential PET-MAD choosing the steps (93 atoms): 1,541 s on 16 vCPUs (AMD EPYC).", "rev-vdW-DF2 relaxation of a slab in our DFT code (87 atoms): 33 s on 16 vCPUs (AMD EPYC).", "rev-vdW-DF2 single point on a slab in our DFT code, with a search for lower electronic states, 3 runs (87 to 93 atoms): 16 to 350 s each on 16 vCPUs (AMD EPYC, Intel Xeon).", "r²SCAN+rVV10 single point on a slab in our DFT code, with a search for lower electronic states, 2 runs (87 to 93 atoms): 89 to 252 s each on 16 vCPUs (AMD EPYC, Intel Xeon).", "optB88-vdW single point on a slab in our DFT code, with a search for lower electronic states, 2 runs (87 to 93 atoms): 47 to 48 s each on 16 vCPUs (AMD EPYC).", "RPBE single point on a slab in our DFT code, with a search for lower electronic states, 2 runs (87 to 93 atoms): 24 to 64 s each on 16 vCPUs (AMD EPYC).", "searches for saddles and their ends with a learned potential, and not DFT (93 atoms): 22 s on one shared H100.", "rev-vdW-DF2 force constants of an adsorbate by finite differences in our DFT code (93 atoms): 501 s on 16 vCPUs (AMD EPYC)."]}